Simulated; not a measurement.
{"formula": "Ca3Th2HfP6", "space_group": "C2/m", "property": "spin–orbit splittings at the band edges", "method": {"name": "r²SCAN with spin–orbit coupling", "program": "dft", "known_error": "In our tests on 11 semiconductors with no atom heavier than tellurium, r²SCAN's split-off energies were typically 5% under the measured ones (in Carrier and Wei, arXiv:cond-mat/0403409), while its gaps are usually too narrow, and its spin splittings have had only one test against measurement (Sakano et al., arXiv:1205.3005)."}, "notes": ["The bands, and so the gap, were made self-consistent with spin–orbit coupling, with no atom moved.", "The crystal has an inversion, which with time reversal keeps every level twofold, so no band's spins are split.", "Coordinates of k are in the reciprocal axes of the conventional cell."], "caution": "The crystal's structure or ground state is in some doubt; see the notes after the results.", "structure": {"cell": {"a": 7.072, "b": 12.252, "c": 7.1, "beta": 109.48}, "sites": [["Ca", "2a", 0, 0, 0], ["Ca", "4g", 0, 0.3317, 0], ["Th", "4h", 0, 0.1663, 0.5], ["Hf", "2d", 0, 0.5, 0.5], ["P", "4i", 0.2626, 0, 0.7316], ["P", "8j", 0.2353, 0.3422, 0.7327]], "relaxed_in": "r²SCAN", "starting_structure": "a calculated one from the Alexandria database"}, "values": {"r²SCAN_gap_without_the_coupling_eV": 0.34, "r²SCAN_gap_with_the_coupling_eV": 0.29, "valence_top_at": "Γ", "conduction_bottom_at": "zone-boundary point k = (0, 1, 0)", "valence_spin_splitting_meV": 0, "valence_spin_splitting_coefficient_α_eV_Å": 0, "conduction_spin_splitting_meV": 0, "conduction_spin_splitting_coefficient_α_eV_Å": 0}, "ground_state": {"method": "r²SCAN", "program": "dft", "energy_above_hull_meV_per_atom": 31, "magnetic_order": "none"}, "notes_on_the_results": {"notes": ["Without the coupling, the valence edge at Γ has three levels within 190 meV. With it, the second pair of levels there lies 88 meV lower than the first, and the third 234 meV lower. The closest fit to one threefold level has a split-off energy of 107 meV. That doesn't count as a value, since the fit misses one of the levels by 23 meV.", "Without the coupling, the conduction edge isn't a threefold level that lies clear of the other bands, so it gets no split-off energy.", "The remaining notes are on the crystal's structure and ground state.", "In r²SCAN, a gap as narrow as this crystal's is often half the real one, or less."]}, "run_times": {"this_property": ["r²SCAN+SOC single point with band energies (12 atoms, 60 k-points, with a search for the band edges over many further k-points): 38 s on 16 vCPUs (Intel Xeon)."]}}